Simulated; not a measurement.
{"formula": "RbRhIrSb2", "space_group": "I-4m2", "property": "relaxed structure and formation energy", "method": {"name": "r²SCAN+rVV10", "program": "our DFT code"}, "notes": ["A learned potential took the relaxation's first steps, and DFT finished it. No distortion of lower symmetry was looked for, except any that an order of spins or orbitals brings, so the crystal may be unstable against one.", "The values with spin–orbit coupling rest on a further run, with no atom moved. All the others leave it out. In our tests on six compounds, our DFT code and VASP differed by 0.01 eV per atom on average in the coupling's effect on the formation energy.", "The hull is built from a list of measured and predicted phases of these elements, in the same method. Most of those were relaxed by a learned potential and then loosely by DFT, which in a few left the potential's cell as it was.", "In our tests the cohesive energies of 22 transition metals missed by 0.4 eV per atom on average, and a compound carries its elements' errors in proportion.", "The states at the Fermi level are averaged over about 0.1 eV.", "The formation energy is relative to bcc Rb, fcc Rh, fcc Ir and rhombohedral Sb.", "Our list of phases has no other structure of this formula, so none was compared."], "values": {"formation_energy_eV_per_atom": -0.441, "energy_above_hull_meV_per_atom": 5, "cohesive_energy_eV_per_atom": 4.41, "band_gap_eV": 0.0, "states_at_fermi_level_per_eV_per_atom": 0.3, "unenhanced_sommerfeld_coefficient_mJ_per_K2_per_mol_of_atoms": 0.7, "density_g_per_cm3": 8.02, "volume_Å3_per_atom": 25.84, "magnetic_order": "none", "formation_energy_with_spin_orbit_eV_per_atom": -0.43, "band_gap_with_spin_orbit_eV": 0.0, "states_at_fermi_level_with_spin_orbit_per_eV_per_atom": 0.3, "dimensions_of_bonding": 3, "is_polar": false, "nearest_neighbours_Å": {"Ir–Sb": 2.58, "Rh–Sb": 2.58, "Rb–Sb": 3.67}, "neighbours": {"Rb": "8 Sb at 3.67 Å and 4 Rb at 4.16 Å", "Rh": "4 Sb at 2.58 Å and 4 Ir at 2.94 Å", "Ir": "4 Sb at 2.58 Å and 4 Rh at 2.94 Å", "Sb": "2 Rh at 2.58 Å, 2 Ir at 2.58 Å and 4 Rb at 3.67 Å"}, "lowest_mixture_of_other_formulas": [{"formula": "RbRh2Sb2", "space_group": "I4/mmm", "share_of_atoms": 0.5, "formation_energy_eV_per_atom": -0.535, "structure_is_by_analogy": true}, {"formula": "IrSb2", "space_group": "P2_1/c", "share_of_atoms": 0.18, "formation_energy_eV_per_atom": -0.43, "structure_is_from": "the Materials Project"}, {"formula": "Rb5Sb4", "space_group": "Cm", "share_of_atoms": 0.18, "formation_energy_eV_per_atom": -0.566, "structure_is_from": "the Materials Project"}, {"formula": "Ir", "share_of_atoms": 0.14}], "energy_above_that_mixture_meV_per_atom": 5}, "structure": {"cell": {"a": 4.163, "c": 14.911}, "sites": [["Rb", "2a", 0, 0, 0], ["Rh", "2c", 0, 0.5, 0.25], ["Ir", "2d", 0, 0.5, 0.75], ["Sb", "4e", 0, 0, 0.3527]], "relaxed_in": "r²SCAN+rVV10", "before_relaxation": {"source": "a calculated one from the Open Quantum Materials Database", "space_group": "I-4m2", "cell": {"a": 4.229, "c": 15.132}, "sites": [["Rb", "2a", 0, 0, 0], ["Rh", "2c", 0, 0.5, 0.25], ["Ir", "2d", 0, 0.5, 0.75], ["Sb", "4e", 0, 0, 0.3512]]}}, "notes_on_the_results": {"notes": ["No lower state came from starting with parallel or opposed spins."], "on_the_method": {"known_error": "On compounds with a large volume per atom in our tests, it missed measured formation enthalpies by 0.06 eV per atom and volumes by 1.7% on average. Its competing phases and elements may have used any of our builds. Put on one zero, their energies agreed within 0.13 meV per atom in nine of ten, but about one magnetic run in fifty ended in another state."}}, "run_times": {"relaxation_and_ground_state": ["The learned potential PET-MAD, first guess at the structure, which DFT may not use (5 atoms): 22 s on 4 vCPUs (AMD EPYC).", "Our DFT code, r²SCAN+rVV10 single point, 8 runs: from 12 s (5 atoms, 243 k-points, light settings) to 38 s (10 atoms, 144 k-points, spin-polarised, light settings) on 4 vCPUs (Intel Xeon), summing to 2.5 min.", "Our DFT code, r²SCAN+rVV10 single point, 2 runs (10 atoms, 144 k-points, spin-polarised, light settings): 12 to 18 s each on 16 vCPUs (Intel Xeon).", "Our DFT code, r²SCAN+rVV10 relaxation (5 atoms, 400 k-points, 6 steps): 34 s on 4 vCPUs (Intel Xeon).", "Our DFT code, r²SCAN+rVV10 single point with band energies (5 atoms, 400 k-points, bands at 172 k-points): 38 s on 4 vCPUs (Intel Xeon).", "Our DFT code, r²SCAN+rVV10 single point with density of states (5 atoms, 147 k-points, 1,176-point k-mesh for the density of states): 23 s on 4 vCPUs (Intel Xeon).", "Our DFT code, r²SCAN+rVV10+SOC single point with density of states (5 atoms, 147 k-points, 1,176-point k-mesh for the density of states): 24 s on 16 vCPUs (Intel Xeon).", "Together these used 32 vCPU-minutes."]}}